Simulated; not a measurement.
{"formula": "SrLaAuO3", "space_group": "Cmcm", "property": "Mössbauer parameters", "of": {"nucleus": "197Au"}, "method": {"name": "r²SCAN", "program": "dft", "known_error": "Those of linear gold(I) were 11 to 38% too small, and those of square-planar gold(III) up to 1.9 mm/s off, most of all where the measured one is near zero."}, "notes": ["Spin–orbit coupling is left out, which can move the gradients at and beside Au. In our tests it moved some heavy elements' by next to nothing, and Bi's in Bi₂Se₃ by over half.", "The line was fitted to shifts from −1.47 to +2.45 mm/s, so one outside that range may be further off.", "The remaining notes are on the crystal's structure and ground state.", "In our tests on compounds of Rh, Ir, Pd, Pt or Au with oxygen or a halogen, the gap in r²SCAN was typically 30 to 50% narrower than HSE06's, which may itself be too wide.", "With spin–orbit coupling a gap in r²SCAN is usually too narrow, so it needn't be nearer the real one than the gap without."], "values": {"sites": {"Au": {"isomer_shift_mm_per_s": null, "quadrupole_splitting_mm_per_s": -5.97, "Vzz_1e21_V_per_m2": -56.1, "asymmetry": 0.11, "Vzz_axis": "along c (towards a neighbouring O)"}}}, "structure": {"cell": {"a": 3.955, "b": 13.346, "c": 8.672}, "sites": [["Sr", "4c", 0, 0.3208, 0.25], ["La", "4a", 0, 0, 0], ["Au", "4c", 0, 0.623, 0.25], ["O", "4c", 0, 0.9254, 0.25], ["O", "8f", 0, 0.3834, 0.52]], "relaxed_in": "r²SCAN", "starting_structure": "a calculated one from the Open Quantum Materials Database"}, "ground_state": {"method": "r²SCAN", "program": "dft", "energy_above_hull_meV_per_atom": 95, "magnetic_order": "none"}, "notes_on_the_results": {"notes": ["The parameters are for atoms at rest. Velocities are for the γ ray of 77.3 keV. The splitting has the sign of eQVzz, for the ground level's tabulated quadrupole moment Q of +547 mb (Stone, IAEA, INDC(NDS)-0833, 2021).", "At Au the isomer shift comes out as +4.32 mm/s.", "By Löwdin's projections in the DFT code, Au's d orbitals hold 9.44 electrons, and dxy + dx²−y² − (dxz + dyz)/2 − dz² is +0.40, with z along the axis of Vzz. These counts move charge from anions to cations, so they compare only between sites with like neighbours, and to about 0.03 electron. A positive imbalance makes Vzz more positive, but uneven p orbitals, which aren't counted, often outweigh it.", "The isomer shift is against a source in Pt, from the density at the nucleus by a straight line that is fitted to the measured shifts of 12 sites. It misses those by nearly a fifth of their range, so the shift isn't given as a value."]}, "run_times": {"this_property": ["r²SCAN single point with electric field gradients (12 atoms, 240 k-points): 35 s on 4 vCPUs (Intel Xeon).", "r²SCAN single point (12 atoms, 240 k-points): 32 s on 4 vCPUs (AMD EPYC).", "Together these used 4.5 vCPU-minutes."]}}